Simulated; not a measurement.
{"formula": "LaGdHf2O7", "space_group": "Imma", "property": "vacancy", "of": {"defect": "Hf vacancy", "charge": 0}, "method": {"name": "r²SCAN supercell, relaxed in a fixed cell", "program": "dft", "known_error": "In 25 pure metals the vacancy's energy was 0.3 eV from the measured one on average and up to 1.1 eV off, and five vacancies other than O's in compounds with a gap were 0.2 to 1.1 eV too low; no alloy or metallic compound was checked, and of magnetic compounds only two oxides, whose O vacancies were 0.3 and 0.9 eV too high."}, "notes": ["Only the neutral defect was calculated, though in a crystal with a gap a charged one may cost less.", "An element's sites are numbered in the order in which the structure lists them.", "The values leave out spin–orbit coupling.", "The remaining notes are on the crystal's structure and ground state.", "The gap in r²SCAN is typically 20 to 30% too narrow, by our tests.", "With spin–orbit coupling a gap in r²SCAN is usually too narrow, so it needn't be nearer the real one than the gap without.", "r²SCAN can choose the wrong magnetic order, or give one to a crystal that really has none."], "structure": {"cell": {"a": 7.529, "b": 7.537, "c": 10.665}, "sites": [["La", "4c", 0.25, 0.25, 0.25], ["Gd", "4a", 0, 0, 0], ["Hf", "4b", 0, 0, 0.5], ["Hf", "4d", 0.25, 0.25, 0.75], ["O", "4e", 0, 0.25, 0.1163], ["O", "4e", 0, 0.25, 0.4178], ["O", "4e", 0, 0.25, 0.8326], ["O", "16j", 0.2095, 0.0435, 0.6236]], "relaxed_in": "r²SCAN", "starting_structure": "a guess, made by putting other elements into another crystal's structure, and relaxing or resizing it with learned potentials"}, "values": {"formation_energy_with_its_atom_put_in_its_element_eV": null, "element_as": null, "change_of_net_moment_muB": null}, "ground_state": {"method": "r²SCAN", "program": "dft", "energy_above_hull_meV_per_atom": 1, "magnetic_order": "antiferromagnetic"}, "notes_on_the_results": {"notes": ["Its energy isn't settled. Of the 45 atoms over 5.3 Å away, it moves 2 by more than the 0.5 Å that is allowed. The largest such move is O's 0.60 Å, so the supercell may be too small for it, or the crystal unstable. In a supercell of 88 atoms that repeats every 10.7 Å, the calculation gave 15.62 eV for the vacancy on Hf1, against hcp Hf (space group P6_3/mmc). The vacancy is set against the supercell relaxed without it, which lies 0.05 eV under the undistorted crystal. A lone vacancy's energy in this crystal may be very different, so nothing here counts as a value. A learned potential (PET-OMat) gave DFT its first guess. 16 further starting structures for DFT had a new bond or two between the vacancy's anions, or one anion moved into the empty site. One of the second kind gave the lowest form. Its lead over the other forms may include the crystal's own gain."]}, "run_times": {"this_property": ["The learned potential PET-OMat, relaxations of a supercell with a vacancy (87 atoms, 2 defect positions): 37 s on 16 vCPUs (Intel Xeon).", "r²SCAN relaxation in a fixed cell, 21 runs (4 k-points, spin-polarised): from 79 s (87 atoms, 12 steps) to 11 min (87 atoms, 20 steps) on 16 vCPUs, summing to 91 min.", "r²SCAN single point, 8 runs (spin-polarised): from 27 s (22 atoms, 64 k-points) to 6.4 min (87 atoms, 16 k-points) on 16 vCPUs, summing to 20 min.", "r²SCAN single point (22 atoms, 16 k-points, spin-polarised): 23 s on 4 vCPUs (Intel Xeon).", "Together these used 30 vCPU-hours.", "Its runs, timed or not, include those on the perfect crystal, but not any shared ones behind its element's energy."]}}